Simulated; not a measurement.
{"formula": "Cs2MnV2O6Br2", "space_group": "Cmm2", "property": "surface energy and band edges", "of": {"face": "(0 2 1)", "terminations": ["MnBr, with O at 0.72 Å beneath it as cut", "O, with Cs at 0.50 Å and 2 O at 0.94 Å beneath it as cut"]}, "method": {"name": "r²SCAN+U (U = 1.7 eV on Mn and 1 eV on V) on a slab", "program": "dft"}, "notes": ["The cut breaks 11.6 Cs–O (3.19 to 3.66 Å), 3.3 Cs–Br (3.62 Å), 1.7 Mn–Br (3.09 Å) and 1.7 Mn–O (2.03 Å) bonds per nm², for the two new faces together.", "The slab's two sides differ, so its energy and stress are their means, and any pair of numbers is in the order of the terminations.", "With a U, the d or f electrons at a face may have several states, and no other was sought.", "The slab is bare and stoichiometric. A learned potential (PET-OMat) chose its cut.", "The remaining notes are on the crystal's structure and ground state.", "In our tests on oxides of divalent Mn or Ni, the gap in r²SCAN with a U was mostly too narrow, by up to 1.8 eV.", "r²SCAN+U can choose the wrong magnetic order, or give one to a crystal that really has none."], "caution": "Some of these results are doubtful; see the notes after them.", "structure": {"cell": {"a": 5.671, "b": 17.862, "c": 5.724}, "sites": [["Cs", "4e", 0, 0.3656, 0], ["Mn", "2a", 0, 0, 0.467], ["V", "4e", 0, 0.1999, 0.4943], ["O", "4c", 0.25, 0.25, 0.3833], ["O", "4e", 0, 0.1117, 0.3972], ["O", "4e", 0, 0.2018, 0.7769], ["Br", "2a", 0, 0, 0.9275], ["Br", "2b", 0, 0.5, 0.4745]], "relaxed_in": "r²SCAN+U (U = 1.7 eV on Mn and 1 eV on V)", "starting_structure": "a calculated one from the Materials Project", "slab": {"atoms": 130, "thickness_A": 24.1, "surface_cell": {"a": 10.98, "b": 11.34, "gamma": 75.0}}}, "values": {"mean_surface_energy_J_per_m2": null, "ionisation_energy_eV": null, "electron_affinity_eV": null}, "ground_state": {"method": "r²SCAN+U", "program": "dft", "energy_above_hull_meV_per_atom": 11, "magnetic_order": "antiferromagnetic"}, "notes_on_the_results": {"notes": ["Those differ slightly, which adds to the error of any difference between the runs, and can by itself fail a check.", "As cut, the slab has an electric field inside, from a polar cut or from charge that passes between its sides, and it wasn't relaxed. Another termination of this face needn't have one. Such a field tilts a slab's levels, and makes its energy depend on its thickness. So its figures are unreliable, and none is given as a value."], "on_the_method": {"known_error": "None applies, since it gives no value."}}, "run_times": {"this_property": ["The learned potential PET-OMat, first guess at the structure, which DFT may not use (26 atoms): 14 s on 4 vCPUs (Intel Xeon).", "The learned potential PET-OMat, screening and relaxations of candidate slabs, 8 runs: from 6 s (at most 96 atoms) to 6.6 min (at most 96 atoms, 8 faces) on 16 vCPUs, summing to 25 min.", "r²SCAN+U single point, 19 runs (spin-polarised): from 14 s (26 atoms, 30 k-points) to 10 min (156 atoms, 4 k-points, cell with vacuum) on 16 vCPUs, summing to 59 min.", "r²SCAN+U single point, 4 runs (spin-polarised, cell with vacuum): from 11 min (130 atoms, 25 k-points) to 30 min (156 atoms, 20 k-points) on 32 vCPUs (Intel Xeon), summing to 89 min.", "r²SCAN+U relaxation in a fixed cell, 3 runs (4 k-points, spin-polarised, cell with vacuum): from 2.6 min (52 atoms, 13 steps) to 4.5 min (52 atoms, 15 steps) on 16 vCPUs (Intel Xeon), summing to 11 min.", "r²SCAN+U single point with band energies (78 atoms, 9 k-points, bands at 20 k-points, spin-polarised, cell with vacuum): 3.7 min on 16 vCPUs (Intel Xeon).", "r²SCAN+U single point with band energies (26 atoms, 12 k-points, bands at 1 k-point, spin-polarised): 15 s on 4 vCPUs (AMD EPYC).", "HSE06 single point with band energies (26 atoms, 12 k-points, bands at 3 k-points, spin-polarised): 2.1 min on 16 vCPUs (Intel Xeon).", "HSE06 single point (52 atoms, 4 k-points, spin-polarised, cell with vacuum): 2.9 min on 16 vCPUs (Intel Xeon).", "r²SCAN+U single point, with its SCF unconverged (78 atoms, 6 k-points, spin-polarised, cell with vacuum): 20 min on 16 vCPUs (Intel Xeon).", "r²SCAN+U single point, 4 runs (78 atoms, spin-polarised, cell with vacuum): from 10 min (6 k-points) to 74 min (30 k-points) on 32 vCPUs (Intel Xeon), summing to 2.8 h.", "Together these used 171 vCPU-hours.", "These runs were for 9 cuts of its faces together."]}}